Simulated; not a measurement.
{"formula": "K3HF2", "space_group": "Immm", "property": "spin–orbit splittings at the band edges", "method": {"name": "r²SCAN with spin–orbit coupling", "program": "dft", "known_error": "In our tests on 11 semiconductors with no atom heavier than tellurium, r²SCAN's split-off energies were typically 5% under the measured ones (in Carrier and Wei, arXiv:cond-mat/0403409), while its gaps are usually too narrow, and its spin splittings have had only one test against measurement (Sakano et al., arXiv:1205.3005)."}, "notes": ["The bands, and so the gap, were made self-consistent with spin–orbit coupling, with no atom moved.", "The crystal has an inversion, which with time reversal keeps every level twofold, so no band's spins are split.", "Coordinates of k are in the reciprocal axes of the conventional cell.", "The remaining notes are on the crystal's structure and ground state.", "The gap in r²SCAN is typically 20 to 30% too narrow, by our tests."], "structure": {"cell": {"a": 3.824, "b": 5.396, "c": 11.481}, "sites": [["K", "2a", 0, 0, 0], ["K", "4i", 0, 0, 0.326], ["H", "2d", 0.5, 0, 0.5], ["F", "4j", 0.5, 0, 0.1663]], "relaxed_in": "r²SCAN", "starting_structure": "a calculated one from the Alexandria database"}, "values": {"r²SCAN_gap_without_the_coupling_eV": 4.64, "r²SCAN_gap_with_the_coupling_eV": 4.64, "valence_top_at": "zone-boundary point k = (0.5, 0.5, 0.5)", "conduction_bottom_at": "zone-boundary point k = (0, 0, 1)", "valence_spin_splitting_meV": 0, "valence_spin_splitting_coefficient_α_eV_Å": 0, "conduction_spin_splitting_meV": 0, "conduction_spin_splitting_coefficient_α_eV_Å": 0}, "ground_state": {"method": "r²SCAN", "program": "dft", "energy_above_hull_meV_per_atom": 4, "magnetic_order": "none"}, "notes_on_the_results": {"notes": ["Without the coupling, neither edge is a threefold level that lies clear of the other bands, so no split-off energy is given."]}, "run_times": {"this_property": ["r²SCAN+SOC single point with band energies (6 atoms, 72 k-points, with a search for the band edges over many further k-points): 5 s on 16 vCPUs (AMD EPYC)."]}}